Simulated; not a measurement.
{"formula": "RbCu2I3", "space_group": "Pnma", "property": "spin–orbit splittings at the band edges", "method": {"name": "r²SCAN with spin–orbit coupling", "program": "dft", "known_error": "In our tests on 11 semiconductors with no atom heavier than tellurium, r²SCAN's split-off energies were typically 5% under the measured ones (in Carrier and Wei, arXiv:cond-mat/0403409), while its gaps are usually too narrow, and its spin splittings have had only one test against measurement (Sakano et al., arXiv:1205.3005)."}, "notes": ["The bands, and so the gap, were made self-consistent with spin–orbit coupling, with no atom moved.", "The crystal has an inversion, which with time reversal keeps every level twofold, so no band's spins are split.", "The remaining notes are on the crystal's structure and ground state.", "r²SCAN binds monovalent Cu in halides too weakly against divalent Cu and the metal, by 0.3 to 0.5 eV for each Cu atom in our tests against measurement. So it makes the real CuCl, CuBr and CuI unstable, and halides with less Cu too stable.", "r²SCAN+rVV10 puts Cu's and Ag's filled d levels too high, so such a compound's gap is typically 1 to 2 eV too narrow, and can close.", "With spin–orbit coupling a gap in r²SCAN+rVV10 is usually too narrow, so it needn't be nearer the real one than the gap without."], "caution": "The crystal's structure or ground state is in some doubt; see the notes after the results.", "structure": {"cell": {"a": 13.689, "b": 5.185, "c": 11.109}, "sites": [["Rb", "4c", 0.1797, 0.25, 0.0245], ["Cu", "8d", 0.0207, 0.001, 0.3397], ["I", "4c", 0.1095, 0.25, 0.5239], ["I", "4c", 0.3314, 0.25, 0.7503], ["I", "4c", 0.4266, 0.25, 0.3278]], "relaxed_in": "r²SCAN+rVV10", "starting_structure": "a calculated one from the Materials Project"}, "values": {"r²SCAN_gap_without_the_coupling_eV": 2.73, "r²SCAN_gap_with_the_coupling_eV": 2.63, "valence_top_at": "Γ", "conduction_bottom_at": "Γ", "valence_spin_splitting_meV": 0, "valence_spin_splitting_coefficient_α_eV_Å": 0, "conduction_spin_splitting_meV": 0, "conduction_spin_splitting_coefficient_α_eV_Å": 0}, "ground_state": {"method": "r²SCAN+rVV10", "program": "dft", "energy_above_hull_meV_per_atom": 5, "magnetic_order": "none"}, "notes_on_the_results": {"notes": ["Without the coupling, neither edge is a threefold level that lies clear of the other bands, so no split-off energy is given.", "The remaining notes are on the crystal's structure and ground state.", "The crystal's relaxation moved far from the starting structure.", "The ground state's band edges weren't searched for again with spin–orbit coupling, so its gap with that may be too wide."]}, "run_times": {"this_property": ["r²SCAN single point (24 atoms, 12 k-points): 34 s on 4 vCPUs (Intel Xeon).", "r²SCAN single point (24 atoms, 60 k-points): 24 s on 16 vCPUs (Intel Xeon).", "r²SCAN single point with band energies, 2 runs (24 atoms, 12 k-points): 9 s (bands at 12 k-points) and 38 s (bands at 36 k-points) on 16 vCPUs.", "r²SCAN single point with band energies (24 atoms, 12 k-points, bands at 7 k-points): 55 s on 4 vCPUs (Intel Xeon).", "r²SCAN+SOC single point with band energies (24 atoms, 12 k-points, with a search for the band edges over many further k-points): 1.7 min on 16 vCPUs (Intel Xeon).", "Together these used 53 vCPU-minutes."]}}